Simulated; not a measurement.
{"formula": "Na2CdSnS4", "space_group": "I-4", "property": "an insulator's quasiparticle gap, with spin–orbit coupling", "method": {"name": "G₀W₀ with spin–orbit coupling, starting from the crystal as relaxed in r²SCAN+rVV10", "program": "dft", "run_in": "G₀W₀ with spin–orbit coupling", "as_run": ["G₀W₀ from r²SCAN, by the DFT code, on the structure that r²SCAN+rVV10 relaxed in the DFT code, with the screening's full dependence on frequency and without phonons. Each band edge is then moved as spin–orbit coupling moves it in r²SCAN."], "by_quantity": ["band gap, least direct gap: G₀W₀ from r²SCAN, plus r²SCAN's shift by spin–orbit coupling"], "in_general": "One step of many-body perturbation theory corrects the band edges, usually r²SCAN's. With elements beyond Ni, each then moves as spin–orbit coupling moves it in r²SCAN. Excitons and phonons are left out. On 23 heavy-atom crystals it missed measured gaps by 0.2 eV on average and 0.9 at worst, mostly too wide. Beyond those, CsF's was 0.8 too narrow. Copper's filled d levels make gaps about 1 eV too narrow, probably partly because our basis is incomplete. The DFT code calculates the quasiparticle levels, and r²SCAN's with and without the coupling. Our own scripts extrapolate the first in plane waves and k-points, interpolate them onto the crystal's denser bands, and add the coupling's effect.", "caveats": ["No parameter was fitted to measurement, but r²SCAN is G₀W₀'s usual start here because it came nearest to measured gaps in tests, which may have included this crystal."]}, "notes": ["G₀W₀ from r²SCAN, by the DFT code, on the structure that r²SCAN+rVV10 relaxed in the DFT code, with the screening's full dependence on frequency and without phonons. Each band edge is then moved as spin–orbit coupling moves it in r²SCAN."], "structure": {"cell": {"a": 6.538, "c": 9.685}, "sites": [["Na", "2a", 0, 0, 0], ["Na", "2c", 0, 0.5, 0.25], ["Cd", "2b", 0, 0, 0.5], ["Sn", "2d", 0, 0.5, 0.75], ["S", "8g", 0.2122, 0.2657, 0.6243]], "relaxed_in": "r²SCAN+rVV10", "starting_structure": "a calculated one from the Materials Project"}, "values": {"band_gap_by_G₀W₀_plus_r²SCAN's_shift_by_spin–orbit_coupling_in_eV": 3.59, "least_direct_gap_by_G₀W₀_plus_r²SCAN's_shift_by_spin–orbit_coupling_in_eV": 3.59, "excess_of_the_least_direct_gap_over_the_band_gap_by_G₀W₀_plus_r²SCAN's_shift_by_spin–orbit_coupling_in_eV": 0}, "notes_on_the_results": {"notes": ["Band gap in G₀W₀, with spin–orbit coupling: 3.59 eV, direct, at Γ. Without the coupling the band gap is 3.60 eV. The steps and the error that follow are of that gap.", "In r²SCAN without rVV10, G₀W₀'s two edge states lie 2.42 eV apart. With bare exact exchange in place of r²SCAN's exchange and correlation they would lie 8.8 eV apart, so screening takes back 5.3 eV. The quasiparticles' weights Z are 0.76 at the top and 0.81 at the bottom.", "Convergence: 32 k-points, with the screening and the empty bands cut off at 100 eV, give an unconverged 3.49 eV. Extrapolating the mesh, from 16 and 32 points, changes that by +0.01 eV. Extrapolating the basis, by runs with harder PAW files and cutoffs of up to 260 eV on a coarser mesh, and by a remainder that is fitted to higher cutoffs in small cells, changes it by +0.10 eV. The numerical error is about ±0.06 eV, mostly from the basis."], "on_the_method": {"caveats": ["The numerical error is about ±0.06 eV, mostly from the basis."], "uncertainty_of_the_calculation": {"band gap": "0.06 eV"}}}, "run_times": {"this_calculation": ["G₀W₀@r²SCAN quasiparticle energies with their ground state, 4 runs (8 atoms): from 7 s (4 k-points, 508 bands, 100 eV screening cutoff) to 24 s (16 k-points, 508 bands, 100 eV screening cutoff) on 4 vCPUs (AMD EPYC), summing to 65 s.", "G₀W₀@r²SCAN quasiparticle energies with their ground state, 2 runs (8 atoms): 26 s (32 k-points, 508 bands, 100 eV screening cutoff) and 43 s (4 k-points, 2,013 bands, 260 eV screening cutoff) on 16 vCPUs.", "r²SCAN+rVV10 single point with band energies (8 atoms, 48 k-points, bands at 12 k-points): 9 s on 4 vCPUs (AMD EPYC).", "r²SCAN single point, 2 runs (8 atoms): 8 s (48 k-points) and 17 s (192 k-points) on 4 vCPUs (AMD EPYC).", "r²SCAN single point with band energies, 2 runs (8 atoms, 48 k-points): 14 s (bands at 5 k-points) and 18 s (bands at 109 k-points) on 4 vCPUs (AMD EPYC).", "r²SCAN+SOC single point with band energies (8 atoms, 48 k-points, with a search for the band edges over many further k-points): 20 s on 16 vCPUs (AMD EPYC).", "Together these used 32 vCPU-minutes."]}}